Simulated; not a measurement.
{"formula": "Na2SrCoO4", "space_group": "I-4", "property": "altermagnetism and spin splitting", "method": {"name": "r²SCAN+U (U = 2.3 eV on Co)", "program": "dft", "known_error": "Its classing of a given order agreed with a second analysis for all 137 antiferromagnets in our tests, so it is as sure as the calculated order and structure."}, "notes": ["In the calculated order, spins are opposed in half of the Co–Co pairs at 5.21 Å and in all at 5.67 Å. The real crystal's pattern can be another.", "The remaining notes are on the crystal's structure and ground state.", "In our tests on oxides, the gap in r²SCAN with a U missed measured ones by 0.5 eV on average, and was about as often too wide as too narrow.", "r²SCAN+U can choose the wrong magnetic order, or give one to a crystal that really has none."], "structure": {"cell": {"a": 5.674, "c": 6.633}, "sites": [["Na", "2a", 0, 0, 0], ["Na", "2c", 0, 0.5, 0.25], ["Sr", "2b", 0, 0, 0.5], ["Co", "2d", 0, 0.5, 0.75], ["O", "8g", 0.2025, 0.2662, 0.795]], "relaxed_in": "r²SCAN+U (U = 2.3 eV on Co)", "starting_structure": "a calculated one from the Alexandria database"}, "values": {"is_altermagnet": false, "largest_spin_moment_within_a_sphere_μB": 2.13}, "ground_state": {"method": "r²SCAN+U", "program": "dft", "energy_above_hull_meV_per_atom": 54, "magnetic_order": "antiferromagnetic"}, "notes_on_the_results": {"notes": ["It isn't an altermagnet, since a translation takes one spin's atoms to the other's, which makes the two spins' bands the same at every k-point. None of the orders that were searched is one."]}}